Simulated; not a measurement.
{"conductor": "MoP (WC type)", "boundary": "(32-52) twin boundary", "disorientation_deg": 63, "series": ["The resistance of grain boundaries in MoP (WC type): twins by 180° about the boundary's normal", "The resistance of the (32-52) twin boundary in WC type conductors"], "method": "Landauer transmission at zero bias between two semi-infinite perfect crystals, from plane-wave PAW DFT in our DFT code, in r²SCAN, PBEsol and LAK (the meta-GGA of Lebeda, Aschebrock and Kümmel), all on one structure. The junction's potential comes from a slab of 160 atoms, with about 15 Å or more of each crystal, k-points that span 57 Å or more, Fermi–Dirac occupations at 300 K and no search for lower electronic states. Each crystal's potential comes from a bulk run of its own. The plane waves fade out smoothly around 450 eV in r²SCAN, 300 eV in PBEsol and 570 eV in LAK. The conductance per area, G, is averaged over the electrons' energies at 300 K, with the atoms at rest, and is summed over 435 inequivalent k-points in r²SCAN, which the program refined. With G₁ and G₂ the perfect crystals' ballistic conductances, the specific resistance is 1/G − (1/G₁ + 1/G₂)/2, a formula that takes the arriving electrons' directions to be randomised. 1 fΩ m² is 10⁻¹⁵ Ω m². In r²SCAN, PBEsol and LAK we left out the program's second self-consistent run, at 300 K and on refined k-points.", "structure_found_by": "The clean boundary is flat, ordered and at 0 K. 518 trials on interatomic potentials, ranked by the learned potential PET-MAD, proposed its forms, at the crystal's own composition. r²SCAN relaxed the best in a periodic bicrystal, whose boundaries are about 12 Å apart, and this is the lowest that ended soundly, or the simplest that ties with it. It was then set between two perfect crystals at r²SCAN's lattice, which were held at the offset of that bicrystal's grains, and r²SCAN relaxed the 18 Å between them again, in a slab with about 7 Å or more of each.", "tests": "On 15 ordered grain boundaries in 11 conductors, 25 Å of each crystal in the slab changed the resistance by at most 0.5%. Relaxing a region about 10 Å thicker around each of those boundaries changed its resistance by at most 2%. As a second code, SIESTA with TBtrans repeated 200 of our smaller ordered boundaries in PBEsol, on the same structures and by the same formula. Of those, 95 had a guest, and 183 were drawn at random. It gave no result on 2 more. Our DFT code's whole resistance differed from SIESTA's by a median 1.3%, and by at most 20%.", "lab_check": "We found no usable measurement of the resistance of a boundary or fault in such a compound. On elemental metals' clean boundaries this method missed its lab check, as in earlier studies, since real polycrystals resisted up to several times as much.", "results": {"r²SCAN": {"specific_resistance_fOhm_m2": 3.1, "conductance_per_fOhm_m2": 0.2137, "perfect_crystal's_ballistic_conductance_per_fOhm_m2": 0.633, "percent_of_channels_reflected": 66.3, "program's_estimate_of_the_k_sum's_error_in_the_conductance_percent": 0.8}, "PBEsol": {"specific_resistance_fOhm_m2": 2.88, "conductance_per_fOhm_m2": 0.2263, "perfect_crystal's_ballistic_conductance_per_fOhm_m2": 0.65, "percent_of_channels_reflected": 65.2, "program's_estimate_of_the_k_sum's_error_in_the_conductance_percent": 0.8}, "LAK": {"specific_resistance_fOhm_m2": 3.34, "conductance_per_fOhm_m2": 0.2016, "perfect_crystal's_ballistic_conductance_per_fOhm_m2": 0.618, "percent_of_channels_reflected": 67.4, "program's_estimate_of_the_k_sum's_error_in_the_conductance_percent": 0.8}}, "range_across_methods_as_percent_of_their_mean": 14.9, "resistivity_that_one_such_boundary_across_a_line_every_10_nm_would_add_uOhm_cm": {"r²SCAN": 31.0, "PBEsol": 28.8, "LAK": 33.4}, "copper_calculated_likewise": {"boundary": "Σ5 (210)[001] symmetric tilt boundary", "specific_resistance_fOhm_m2": {"r²SCAN": 0.142, "PBEsol": 0.14, "LAK": 0.146}, "this_boundary's_over_that": {"r²SCAN": 22, "PBEsol": 21, "LAK": 23}}, "the_boundary": {"about": "In r²SCAN, for the clean boundary in the periodic bicrystal. A bond joins unlike atoms within 3.07 Å. An atom is disturbed if its neighbours lie, as a root mean square, over a tenth of the shortest bond from their places in either grain.", "lattice_constants_A": [3.235, 3.235, 3.181], "energy_J_m2": 1.687, "excess_volume_A3_per_A2": 0.23, "repeat's_area_A2": 48.4, "the_boundary's_plane_is": "no mirror or glide plane", "disturbed_atoms_per_nm2": 39.3, "net_bonds_missing_per_nm2": 10.3, "shortest_distances_A": {"bicrystal": {"Mo–Mo": 2.72, "Mo–P": 2.3, "P–P": 2.68}, "bulk": {"Mo–Mo": 3.18, "Mo–P": 2.45, "P–P": 3.18}}}, "its_electrons": {"method": "r²SCAN", "percent_reflected_at_0.15_eV_below_the_Fermi_level_at_it_and_0.15_eV_above": [65, 66, 66], "least_and_most_Bader_charge_e": {"between_the_crystals": {"Mo": [0.72, 0.86], "P": [-0.88, -0.66]}, "in_the_lower_crystal": {"P": -0.81, "Mo": 0.81}}}, "structure": {"repeat_in_the_plane_A": [[4.5373, 0.0, 0.0], [0.1526, 10.6643, 0.0]], "lower_crystal": {"fills_the_heights_below_A": 3.038, "vectors_A": [[4.5373, 0.0, 0.0], [0.1526, 10.6643, 0.0], [1.0771, -4.3672, 0.596]], "atoms_A": [["Mo", 4.25, 0.689, 6.216], ["P", 4.288, 2.128, 8.203]]}, "atoms_between_A": [["Mo", 3.093, 1.197, 3.238], ["P", 4.288, 5.072, 3.436], ["Mo", 4.329, 7.493, 3.835], ["P", 0.826, 0.709, 4.029], ["Mo", 0.861, 3.129, 4.43], ["P", 2.062, 7.002, 4.625], ["Mo", 2.097, 9.428, 5.022], ["P", 3.127, 2.63, 5.234], ["Mo", 3.175, 5.053, 5.622], ["P", 4.367, 8.934, 5.813], ["Mo", 4.251, 0.692, 6.215], ["P", 0.913, 4.559, 6.421], ["Mo", 0.953, 6.983, 6.815], ["P", 1.978, 0.203, 7.011], ["Mo", 2.026, 2.63, 7.427], ["P", 3.226, 6.497, 7.587], ["Mo", 3.24, 8.908, 7.999], ["P", 4.278, 2.136, 8.199], ["Mo", 4.328, 4.569, 8.614], ["P", 0.972, 8.448, 8.776], ["Mo", 0.821, 0.18, 9.188], ["P", 2.073, 4.081, 9.476], ["Mo", 2.166, 6.521, 9.754], ["P", 3.22, 10.332, 9.998], ["Mo", 3.051, 2.059, 10.306], ["P", 4.428, 6.097, 10.526], ["Mo", 4.387, 8.442, 10.939], ["P", 0.793, 1.629, 11.175], ["Mo", 3.556, 4.329, 11.717], ["P", 2.072, 7.997, 11.827], ["Mo", 2.213, 10.426, 12.161], ["P", 1.402, 5.023, 12.559], ["P", 4.64, 9.541, 13.094], ["Mo", 1.499, 2.643, 13.147], ["Mo", 0.484, 7.084, 13.612], ["P", 3.763, 3.129, 13.824], ["Mo", 3.727, 0.754, 14.311], ["P", 2.759, 7.523, 14.373], ["Mo", 2.642, 5.1, 14.764], ["P", 1.475, 1.191, 15.016], ["Mo", 1.587, 9.448, 15.315], ["P", 0.392, 5.581, 15.564], ["Mo", 0.356, 3.174, 15.994], ["P", 3.851, 9.946, 16.182], ["Mo", 3.841, 7.529, 16.558], ["P", 2.627, 3.672, 16.767], ["Mo", 2.598, 1.242, 17.183], ["P", 1.578, 8.031, 17.344], ["Mo", 1.514, 5.612, 17.765], ["P", 0.337, 1.731, 17.976], ["Mo", 0.441, 9.969, 18.361], ["P", 3.781, 6.104, 18.554], ["Mo", 3.743, 3.682, 18.965], ["P", 2.708, 10.468, 19.156], ["Mo", 2.67, 8.047, 19.551], ["P", 1.475, 4.173, 19.751], ["Mo", 1.443, 1.753, 20.156], ["P", 0.4, 8.535, 20.345], ["Mo", 0.362, 6.115, 20.745], ["P", 3.71, 2.242, 20.946]], "upper_crystal": {"fills_the_heights_above_A": 21.142, "vectors_A": [[-4.5373, 0.0, 0.0], [-0.1526, -10.6643, 0.0], [-1.0771, 4.3672, 0.596]], "atoms_A": [["Mo", 0.44, 9.975, 18.36], ["P", 0.402, 8.536, 20.347]]}}, "run_times": ["r²SCAN relaxation between two leads, in our DFT code (106 atoms): 14 s on one H100.", "r²SCAN transmission in our DFT code (160 atoms): 144 s on one H100.", "PBEsol transmission in our DFT code (160 atoms): 127 s on one H100.", "LAK transmission in our DFT code (160 atoms): 178 s on one H100."]}